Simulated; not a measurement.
{"formula": "Ca3F7", "space_group": "C2/m", "property": "magnetic ordering temperature, exchange couplings and magnons", "method": {"name": "r²SCAN fit to collinear orders' energies, with a classical Monte Carlo", "program": "The DFT code and UppASD 6.0.2", "known_error": "Our tests had too few crystals with such spins to give its error."}, "notes": ["These values belong to the calculated collinear order, which may well not be the real one, and another order would have others.", "The couplings are from the energies of collinear orders, with the relaxed crystal held. 20 runs were made, in cells of up to 40 atoms. The k-meshes have 18 to 36 points.", "The Curie–Weiss temperature is much rougher than an ordering temperature, and can have the wrong sign where couplings compete.", "A coupling's neighbours are the number of such pairs that an atom of its first site has, on average.", "With the same couplings, quantum spins S would have mean-field and Curie–Weiss temperatures (S + 1)/S times as large as these classical ones.", "An element's sites are numbered as they come in the structure.", "The remaining notes are on the crystal's structure and ground state.", "Where the moments lie on non-metals, the gap in r²SCAN can be far narrower than a hybrid functional's.", "r²SCAN can choose the wrong magnetic order, or give one to a crystal that really has none."], "caution": "Some of these results are doubtful; see the notes after them.", "values": {"curie_temperature_K": 0.86, "mean_field_temperature_K": 2.0, "curie_weiss_temperature_K": 2.0, "model_keeps_the_order": true, "magnon_bandwidth_meV": 2.1, "mean_spins_with_what_they_induce_μB": {"F1": 1.0}, "chief_couplings": [{"pair": "F1–F1", "distance_Å": 3.83, "neighbours": 2, "J_meV": 0.0}, {"pair": "F1–F1", "distance_Å": 3.85, "neighbours": 4, "J_meV": 0.13}, {"pair": "F1–F1", "distance_Å": 6.65, "neighbours": 4, "J_meV": 0.0}, {"pair": "F1–F1", "distance_Å": 6.69, "neighbours": 2, "J_meV": 0.0}, {"pair": "F1–F1", "distance_Å": 7.67, "neighbours": 2, "J_meV": 0.0}, {"pair": "F1–F1", "distance_Å": 7.71, "neighbours": 4, "J_meV": 0.0}]}, "structure": {"cell": {"a": 6.686, "b": 3.834, "c": 9.963, "beta": 94.35}, "sites": [["Ca", "2a", 0, 0, 0], ["Ca", "4i", 0.3668, 0, 0.3184], ["F", "2c", 0, 0, 0.5], ["F", "4i", 0.0279, 0, 0.234], ["F", "4i", 0.2883, 0, 0.6073], ["F", "4i", 0.3423, 0, 0.081]], "relaxed_in": "r²SCAN", "starting_structure": "a calculated one from the Alexandria database"}, "ground_state": {"method": "r²SCAN", "program": "dft", "energy_above_hull_meV_per_atom": 70, "magnetic_order": "ferromagnetic", "kind_of_order_is_decided_in_this_method": false}, "notes_on_the_results": {"notes": ["No d or f shell in it has a moment of over 0.25 μB, so the model takes the atoms with the largest moments for its spins. Such moments needn't act as rigid spins, so its temperatures may be far off.", "They are fitted to E = −Σ J e·e over pairs of unit vectors, so a positive J favours parallel spins. There are 7 couplings, out to 10.0 Å, which take in those of longer bonds. Of the couplings, 1 is too small to tell from none, and taken as none. The fit misses the energies by 0.00 meV per spin, where those energies span 0.51 meV per spin.", "All of one atom's couplings add up to: F1 +0.51 meV.", "In the model this order is stable against every small turn, so no spiral, canting or other order lies lower.", "In one direction its order has next to no stiffness, since its layers or chains are hardly coupled or since couplings cancel, and a lone layer or chain of such spins never quite orders. So the Monte Carlo's figure is only an estimate: the temperature at which the order spreads across the finite sample that was simulated, or across one of its layers. Whether and where the real crystal orders would depend on its anisotropy and on quantum fluctuations, which are left out.", "The magnons are from linear spin-wave theory without anisotropy, and some spins twist almost freely, at least in one direction, so no stiffness is given for the long waves.", "The remaining notes are on the crystal's structure and ground state.", "The magnetic order is undecided, since the lowest states are too close to rank with confidence."]}, "run_times": {"this_property": ["r²SCAN single point, 16 runs (spin-polarised): from 6 s (20 atoms, 36 k-points) to 16 s (40 atoms, 24 k-points) on 16 vCPUs (AMD EPYC), summing to 2.9 min.", "r²SCAN single point, 4 runs (20 atoms, 36 k-points, spin-polarised): 15 to 22 s each on 4 vCPUs, summing to 73 s.", "UppASD, classical Heisenberg Monte Carlo temperature scan with the model's ground state and spin waves (1 spin and 9 couplings per cell, supercells of some thousands of spins): 28 s on 16 vCPUs (AMD EPYC).", "Together these used 58 vCPU-minutes."]}}